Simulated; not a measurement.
{"formula": "Sc3Ni11Ge4", "space_group": "P6_3/mmc", "property": "plasma frequency and Fermi velocity", "method": {"name": "r²SCAN", "program": "The DFT code and BoltzTraP2 26.3.1", "known_error": "In our tests on 28 metals, its plasma frequencies missed the measured ones by 13% in the median and were mostly too high, most of all in the magnets Fe and FeSn, at 1.7 and 2.6 times the measured."}, "notes": ["BoltzTraP2 interpolated the bands from 13464 irreducible k-points. The sums over the Fermi surface are at 300 K, without spin–orbit coupling. The plasma frequency is Drude's, unscreened. All electrons are taken to have one mean free path λ, which isn't calculated. Correlations that make electrons heavier are left out."], "caution": "The crystal's structure or ground state is in some doubt; see the notes after the results.", "structure": {"cell": {"a": 8.019, "c": 8.362}, "sites": [["Sc", "6h", 0.1965, 0.393, 0.25], ["Ni", "4f", "1/3", "2/3", 0.0027], ["Ni", "6h", 0.5639, 0.1278, 0.25], ["Ni", "12k", 0.1543, 0.3086, 0.5944], ["Ge", "2b", 0, 0, 0.25], ["Ge", "6g", 0.5, 0, 0]], "relaxed_in": "r²SCAN", "starting_structure": "a calculated one from the Materials Project"}, "values": {"plasma_frequency_eV": 1.98, "rms_fermi_velocity_1e5_m_per_s": 1.54, "resistivity_times_mean_free_path_1e-16_ohm_m2": 21.4, "lowest_plasma_frequency_eV": 1.82, "highest_plasma_frequency_eV": 2.25, "resistivity_times_mean_free_path_along_best_axis_1e-16_ohm_m2": 17.1, "resistivity_times_mean_free_path_along_worst_axis_1e-16_ohm_m2": 24.5}, "ground_state": {"method": "r²SCAN", "program": "dft", "energy_above_hull_meV_per_atom": 55, "magnetic_order": "none"}, "notes_on_the_results": {"notes": ["The plasma frequency is 1.82 eV in the ab plane and 2.25 along c, with a root mean square of 1.98. On their own k-mesh, these sums have 0.82 states per eV and atom at the Fermi level.", "The resistivity times λ is 24.5 × 10⁻¹⁶ Ω m² in the ab plane and 17.1 along c, with a harmonic mean of 21.4.", "The remaining notes are on the crystal's structure and ground state.", "Another structure of this formula, one from the Materials Project in space group P6_3/mmc too but with its atoms arranged differently, lies 44 meV per atom below the crystal."]}, "run_times": {"this_property": ["r²SCAN single point with band energies, 72 runs (36 atoms, 5×5×5 k-mesh): from 27 s (bands at 28 k-points) to 3.1 min (bands at 320 k-points) on 16 vCPUs (AMD EPYC), summing to 2.6 h.", "BoltzTraP2, band interpolation and Boltzmann transport, 6 runs (36 atoms): from 3 s (16 bands, 28 irreducible k-points) to 49 s (17 bands, 1,836 irreducible k-points) on 4 vCPUs (AMD EPYC), summing to 74 s.", "BoltzTraP2, band interpolation and Boltzmann transport, 2 runs (36 atoms, 17 bands): 2.6 min (4,784 irreducible k-points) and 29 min (13,464 irreducible k-points) on 32 vCPUs (AMD EPYC).", "Together these used 58 vCPU-hours."]}}